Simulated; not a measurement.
{"formula": "Cs2Tl3Br5", "space_group": "C2/m", "property": "relaxed structure and formation energy", "method": {"name": "r²SCAN+rVV10", "program": "our DFT code"}, "notes": ["A learned potential took the relaxation's first steps, and DFT finished it. No distortion of lower symmetry was looked for, except any that an order of spins or orbitals brings, so the crystal may be unstable against one.", "The values with spin–orbit coupling rest on a further run, with no atom moved. All the others leave it out. In our tests on six compounds, our DFT code and VASP differed by 0.01 eV per atom on average in the coupling's effect on the formation energy.", "The hull is built from a list of measured and predicted phases of these elements, in the same method. Most of those were relaxed by a learned potential and then loosely by DFT, which in a few left the potential's cell as it was.", "Without spin–orbit coupling, which lowers free atoms of Tl, Pb, Bi and Po, the cohesive energy is too high.", "A label such as Tl1 counts that element's sites, in the structure's order.", "The formation energy is relative to bcc Cs, hcp Tl and solid Br₂.", "Our list of phases has no other structure of this formula, so none was compared.", "Without spin–orbit coupling, the gap in r²SCAN+rVV10 of a halide of Tl or Pb is typically about 10% too narrow.", "With spin–orbit coupling a gap in r²SCAN+rVV10 is usually too narrow, so it needn't be nearer the real one than the gap without."], "structure": {"cell": {"a": 17.483, "b": 4.639, "c": 12.357, "beta": 126.57}, "sites": [["Cs", "4i", 0.1669, 0, 0.7655], ["Tl", "2a", 0, 0, 0], ["Tl", "4i", 0.387, 0, 0.6304], ["Br", "2d", 0, 0.5, 0.5], ["Br", "4i", 0.2061, 0, 0.304], ["Br", "4i", 0.4041, 0, 0.08]], "relaxed_in": "r²SCAN+rVV10", "before_relaxation": {"source": "a calculated one from the Alexandria database", "space_group": "C2/m", "cell": {"a": 17.519, "b": 4.894, "c": 12.566, "beta": 125.79}, "sites": [["Cs", "4i", 0.1686, 0, 0.7655], ["Tl", "2a", 0, 0, 0], ["Tl", "4i", 0.3862, 0, 0.63], ["Br", "2d", 0, 0.5, 0.5], ["Br", "4i", 0.2027, 0, 0.3045], ["Br", "4i", 0.4064, 0, 0.0843]]}}, "values": {"formation_energy_eV_per_atom": -1.343, "energy_above_hull_meV_per_atom": 53, "cohesive_energy_eV_per_atom": 2.95, "band_gap_eV": 2.97, "gap_is_direct": false, "least_direct_gap_eV": 3.02, "density_g_per_cm3": 5.27, "volume_Å3_per_atom": 40.25, "magnetic_order": "none", "formation_energy_with_spin_orbit_eV_per_atom": -1.293, "band_gap_with_spin_orbit_eV": 2.8, "least_direct_gap_with_spin_orbit_eV": 2.85, "dimensions_of_bonding": 3, "is_polar": false, "nearest_neighbours_Å": {"Tl–Br": 3.2, "Cs–Br": 3.62}, "neighbours": {"Cs": "7 Br at 3.62 to 3.66 Å", "Tl1": "6 Br (2 at 3.31 and 4 at 3.34 Å) [TlBr₆ octahedron, angles 86 to 94°]", "Tl2": "5 Br at 3.20 to 3.33 Å", "Br1": "2 Tl at 3.21 Å (180° apart) and 4 Cs at 3.64 Å", "Br2": "4 Tl (2 at 3.20, 1 at 3.31 and 1 at 3.33 Å) and 2 Cs at 3.65 Å", "Br3": "3 Tl (1 at 3.25 and 2 at 3.34 Å) and 3 Cs (1 at 3.62 and 2 at 3.66 Å)"}, "lowest_mixture_of_other_formulas": [{"formula": "TlBr", "space_group": "Pm-3m", "share_of_atoms": 0.6, "formation_energy_eV_per_atom": -0.954, "structure_is_from": "the Materials Project"}, {"formula": "CsBr", "space_group": "Pm-3m", "share_of_atoms": 0.4, "formation_energy_eV_per_atom": -2.06, "structure_is_from": "the Materials Project"}], "energy_above_that_mixture_meV_per_atom": 53}, "notes_on_the_results": {"notes": ["Through its 6 Br, Tl1 shares edges with 6 Tl, and corners with 2 Tl (Tl–Br–Tl 169°). Through its 5 Br, Tl2 shares edges with 4 Tl, and corners with 4 Tl (Tl–Br–Tl 93 to 180°). That count leaves out Cs.", "The relaxed crystal is itself among the listed phases, one from Alexandria.", "No moments survive from a start with parallel spins.", "The band gap is indirect, from a point near k = (0, 0.28, 0.5) to the zone-boundary point k = (0.5, 0.5, 0). The least direct gap lies at the zone-boundary point k = (0.5, 0.5, 0). Here k is in the reciprocal axes of the conventional cell."], "on_the_method": {"known_error": "On compounds with a large volume per atom in our tests, it missed measured formation enthalpies by 0.06 eV per atom and volumes by 1.7% on average. Its competing phases and elements may have used any of our builds. Put on one zero, their energies agreed within 0.13 meV per atom in nine of ten, but about one magnetic run in fifty ended in another state."}}, "run_times": {"relaxation_and_ground_state": ["The learned potential PET-MAD, first guess at the structure, which DFT may not use (10 atoms): 14 s on 4 vCPUs (AMD EPYC).", "Our DFT code, r²SCAN+rVV10 single point, 2 runs (10 atoms, 24 k-points): 10 s and 14 s (spin-polarised) on 4 vCPUs (AMD EPYC).", "Our DFT code, r²SCAN+rVV10 relaxation, 2 runs (10 atoms): 8 s (108 k-points, 2 steps) and 10 s (24 k-points, 6 steps) on 16 vCPUs (AMD EPYC).", "Our DFT code, r²SCAN+rVV10 single point with band energies, 3 runs (10 atoms, 24 k-points): from 7 s (bands at 60 k-points) to 9 s (bands at 52 k-points) on 16 vCPUs, summing to 25 s.", "Our DFT code, r²SCAN+rVV10+SOC single point with band energies, 2 runs (10 atoms, 24 k-points): 9 s (bands at 12 k-points) and 14 s (with a search for the band edges over many further k-points) on 16 vCPUs.", "Together these used 20 vCPU-minutes."]}}